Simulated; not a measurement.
{"formula": "CaTiN2", "space_group": "Pmmn", "property": "Raman spectrum", "method": {"name": "harmonic modes at Γ, from force constants, Born charges and Raman tensors by perturbation theory in r²SCAN, with Placzek's formula for a powder's areas at 532 nm and 300 K, off resonance", "program": "The DFT code, with our own scripts for the modes, their symmetries and their areas", "known_error": "In our tests on 40 insulators, half of 110 measured Raman lines were met within 1.4%, and nine in ten within 7%; the line of largest area was the one that is measured strongest in 8 of 10 crystals (whose spectra we took from memory), and no efficiency was set against a measured one."}, "notes": ["Strongest means of largest area. Widths aren't calculated, and a narrow line may stand taller.", "Only a few kinds of bond are examined in naming a mode's motion, so it may also stretch others."], "caution": "Some of these results are doubtful; see the notes after them.", "structure": {"origin_choice": 2, "cell": {"a": 3.633, "b": 3.905, "c": 7.53}, "sites": [["Ca", "2a", 0.25, 0.25, 0.1503], ["Ti", "2a", 0.25, 0.25, 0.5926], ["N", "2a", 0.25, 0.25, 0.8362], ["N", "2b", 0.25, 0.75, 0.5248]], "relaxed_in": "r²SCAN", "starting_structure": "a measured one from the Crystallography Open Database"}, "values": {"lines_allowed_by_symmetry": 12, "strongest_line_cm-1": 844, "strongest_line_percent_of_area": 28, "strongest_line_efficiency_1e-9_per_cm_per_sr": 1900, "total_efficiency_1e-9_per_cm_per_sr": 6800, "lines": [{"frequency_cm-1": 146, "symmetry": "B2g", "area_percent_of_strongest": 2, "kinetic_energy_and_motion": "Ca 98%"}, {"frequency_cm-1": 161, "symmetry": "B3g", "area_percent_of_strongest": 7, "kinetic_energy_and_motion": "Ca 97%"}, {"frequency_cm-1": 210, "symmetry": "B2g", "area_percent_of_strongest": 2, "kinetic_energy_and_motion": "N 77%, Ti 23%"}, {"frequency_cm-1": 250, "symmetry": "B3g", "area_percent_of_strongest": 4, "kinetic_energy_and_motion": "N 66%, Ti 34%"}, {"frequency_cm-1": 256, "symmetry": "Ag", "area_percent_of_strongest": 8, "kinetic_energy_and_motion": "Ca 98%"}, {"frequency_cm-1": 332, "symmetry": "Ag", "area_percent_of_strongest": 86, "kinetic_energy_and_motion": "N 67%, Ti 33%"}, {"frequency_cm-1": 346, "symmetry": "Ag", "area_percent_of_strongest": 45, "kinetic_energy_and_motion": "N 52%, Ti 47%"}, {"frequency_cm-1": 359, "symmetry": "B3g", "area_percent_of_strongest": 30, "kinetic_energy_and_motion": "Ti 64%, N 33%"}, {"frequency_cm-1": 364, "symmetry": "B2g", "area_percent_of_strongest": 16, "kinetic_energy_and_motion": "Ti 72%, N 26%"}, {"frequency_cm-1": 676, "symmetry": "B2g", "area_percent_of_strongest": 25, "kinetic_energy_and_motion": "N 97%; stretches Ti–N"}, {"frequency_cm-1": 703, "symmetry": "B3g", "area_percent_of_strongest": 29, "kinetic_energy_and_motion": "N 99%; stretches Ti–N"}, {"frequency_cm-1": 844, "symmetry": "Ag", "area_percent_of_strongest": 100, "kinetic_energy_and_motion": "N 81%, Ti 19%; stretches Ti–N"}], "optical_modes_by_where_symmetry_allows_them": {"Raman": "4Ag + 4B2g + 4B3g", "infrared": "3B1u + 3B2u + 3B3u"}, "mean_electronic_permittivity": 7.52}, "ground_state": {"method": "r²SCAN", "program": "dft", "energy_above_hull_meV_per_atom": 0, "magnetic_order": "none"}, "notes_on_the_results": {"notes": ["The line at 332 cm⁻¹ is 86% as strong as the strongest, so a small error could make them change places.", "In the vibration at 844 cm⁻¹, with the largest move of an atom taken as 0.1 Å, the first-order changes of length include −0.01 to +0.13 Å for Ti–N (1.83 to 2.02 Å long, and changing most at 1.83) and −0.10 to 0.00 Å for Ca–N (2.37 to 2.67 Å long, and changing most at 2.37).", "For the three strongest lines, the sites with at least 15% of the kinetic energy are: N1 (81%) and Ti (19%) in the Ag line at 844 cm⁻¹; N2 (59%) and Ti (33%) in the Ag line at 332 cm⁻¹; Ti (47%) and N2 (41%) in the Ag line at 346 cm⁻¹. An element's sites are numbered in the structure's order.", "With a least direct gap of only 1.09 eV in r²SCAN, the Raman strengths are rough, and in our test a gap of 1.2 eV gave ZnO the wrong strongest line. They grow fast as a gap narrows, so any error in the gap shows in them, and a laser of 2.33 eV that is near the real gap, or above it, gives other strengths, by resonance.", "A separate calculation of its harmonic spectrum, by frozen waves, found no imaginary mode at its own wavevectors.", "The remaining notes are on the crystal's structure and ground state.", "At its size, the gap in r²SCAN is typically 20 to 40% too narrow, by our tests, and can be under half the real one."]}, "run_times": {"this_property": ["r²SCAN DFPT Γ-point phonons, permittivity and Born charges with their ground state (8 atoms, 216 k-points, 1,000-point k-mesh for the density and further k-points of its own for the field's response): 55 s on 16 vCPUs (AMD EPYC).", "r²SCAN DFPT Raman tensors and χ⁽²⁾ with their ground state (8 atoms, 126 k-points, 2,754-point k-mesh for the density and further k-points of its own for the field's response): 5.0 min on 16 vCPUs (AMD EPYC).", "Together these used 95 vCPU-minutes."]}}